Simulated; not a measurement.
{"film": "amorphous In–Ga oxide (In:Ga = 1:2)", "defect": "an oxygen vacancy", "series": "Oxygen vacancies in amorphous In–Ga oxide (In:Ga = 1:2), from site to site", "method": "Plane-wave PAW DFT in our DFT code, at the one k-point (¼, ¼, ¼) and at the film's own fixed lattice. r²SCAN found the structures, with the middle of a smooth cutoff at 330 eV in the searches and then at 540 eV. HSE06, DD-PBE0 and HISS are single points at those structures, at 510 eV. DD-PBE0 has 1/ε∞ = 0.284 of exact exchange, by the film's calculated ε∞, and HISS is a double range-separated hybrid. An even number of electrons was relaxed without spin, and then tested for a lower magnetic state in r²SCAN, but in the hybrids only at saddles with a narrow gap. \"HSE06, relaxed\" is no single point, but has each structure converged again in HSE06. At each charge DFT relaxed starting structures about the site, and for a full shell that stayed there a learned potential proposed more. The lowest form at the site was taken, which needn't be the lowest in the cell. Where hops were searched, it then settled, step by step, into any lower minimum that it reaches with its electrons kept, either over less than 0.2 eV or, if that minimum is no hop away, by a way no higher than its lowest hop. Values are for the settled form unless they say otherwise. A vacancy lies at that O site of the perfect film which is left over when all O are matched to those by the least movement, so it can move while trapped electrons stay on some of the same metals. An ionised one often settles at another site, and its main level then includes that move. Annealing, which wasn't done, would let an ionised one find lower sites and the glass close up further about it, and so raise its levels. A formation energy has the Fermi level at the conduction edge, counts O from ½O₂ and H from ½H₂ at rest, and has Kumagai and Oba's correction for a charge's images. A level (q/q′) is the Fermi level at which those charges tie. Levels are counted from the same method's conduction edge in the perfect cell, with its atoms at rest, so a negative one is in the gap and a positive one in the band. That edge is at Γ, from a 2×2×2 mesh. Electrons that spread over more than a quarter of the atoms are the band's, and give no value. Atoms' shares and charges, lengths and harmonic wavenumbers are r²SCAN's. A free energy adds the ideal gas and three modes for each atom that comes or goes, and no other change in the film's vibrations or edges. To see whether the glass itself had relaxed, each full shell's form was undone, with any missing O put back in the best of up to 25 holes. A form one hop away wasn't, and may include such a gain. It's the end of one of the lowest few hops, and others may end lower. In, Ga and Zn count as bonded to O within 2.65, 2.35 and 2.5 Å, and to H within 2.45, 2.2 and 2.25. A bond to O is broken or made if it passes that by 0.15 Å on both sides. Coordinates are in Å from the O, the vacant site, the H or the middle of two H.", "film's_making": "The film is modelled by 8 cubic, periodic and stoichiometric cells of 180 atoms, with no surface and no hydrogen of their own. A learned potential cooled each from a melt, at 10 K/ps from 1,900 to 700 K, at no pressure. r²SCAN relaxed the cells to zero pressure, though a cube keeps a shear stress of about 1 GPa, and aged them: it put a vacancy (neutral, and +2) or a proton at each O, or a hydride beside each metal atom, relaxed, undid that and relaxed again, and kept any form that was over 0.04 eV lower with no O–O or metal–metal bond. A wider search can still find lower ones. A sputtered or ALD film isn't made so, and its structure may differ.", "known_errors": "At 34 sites r²SCAN's search was repeated with twice the effort and another seed. Of their 60 forms, 49 kept their energy within 0.05 eV. Seven came out lower, by up to 0.4 eV (about 30% of r²SCAN's gap), and four higher, by up to 0.75. Forms in five compositions were relaxed again in cells eight times as large, in r²SCAN at the lower cutoff and with no new search. Some bare vacancies then gave their electrons to the band, and fell by 0.4 to 1.5 eV (30% of r²SCAN's gap or more), so the small cell can hold forms that a film wouldn't. They were all three neutral ones whose filled level lay within 0.3 eV of the conduction edge, three of 13 from there to 0.7, and seven of nine at +1 within 0.6, but none of 13 deeper forms. With electrons kept at the defect, 39 levels moved by 0.05 eV (root mean square; 4% of that gap), and 81 formation energies by 0.06, but 20 others, in which more than five atoms move over 0.5 Å, by 0.18 (15%). At the same structures, 16 r²SCAN levels differed in VASP by 0.04 eV, and 40 formation energies by 0.07 (root mean squares; 3 and 5% of the gap). From each method's conduction edge, 29 levels lay on average 0.57 eV higher in r²SCAN than in the RPA with G₀W₀'s edge, and 0.40 higher in HSE06 (19 and 14% of G₀W₀'s gap). DD-PBE0's and HISS's differed from the RPA's by 2 and 5% of it (root mean squares), though their gaps are 17% wider. Where the ionised vacancy barely stays at its site, how far it settles depends on the search. ", "lab_check": "We found no measured thermodynamic level or formation energy of this defect in an amorphous film, so those and their trends with composition are unchecked. In crystalline ZnO, each method makes the vacancy deep, with no stable +1 charge, as is observed. Its filled level's depth there was 32% (1.0 eV) less than its absorption peak's energy in HSE06, which misses our bar of 0.8 eV, and 9 to 11% less in DD-PBE0 and HISS. With no bar set, 53 neutral vacancies' filled levels in amorphous InGaZnO₄ were compared with the mean optical depths of states in two sorts of transistor, which were put down to vacancies only by comparison with DFT. On average HSE06's were 17 and 31% too shallow, DD-PBE0's 36 and 13% too deep, and HISS's within 15%. HSE06's gap of amorphous InGaZnO₄ is 21% under measured ones, and DD-PBE0's and HISS's are 8 to 9% over.", "cell": {"atoms": "In24 Ga48 O108", "side_Å": 13.18, "film's_density_g/cm³": 5.82}, "site": "cell 8, site 115 (In2Ga), an O that was chosen at random, apart from its cell's others", "that_O_in_the_perfect_film": {"its_metals_(and_how_many_O_each_has)": "Ga at 1.78 Å (4 O), In at 2.05 Å (6 O), In at 2.12 Å (6 O)", "Bader_charge_e": -1.29, "electron's_potential_energy_over_the_mean_at_O_eV": 0.5, "atoms_within_3.5_Å_xyz": "O 0.00 0.00 0.00; Ga 0.69 1.39 0.86; In -1.82 -0.93 0.15; In 0.54 -0.99 -1.79; O -1.54 -0.68 -2.03; O -0.43 -2.71 -0.66; O -0.97 -1.80 1.96; O 2.51 -0.96 -1.09; O -0.61 2.67 1.01; O 2.21 1.95 -0.16; O 1.41 1.04 2.49; O 1.38 1.10 -2.56; Ga 0.19 -3.09 1.30; Ga 3.15 0.75 -1.23"}, "cell's_gap_eV": {"r²SCAN": 1.74, "HSE06": 2.8, "DD-PBE0": 3.84, "HISS": 3.78, "HSE06, relaxed": 2.84}, "calculated_static_permittivity_in_the_correction": 12.8, "charges": [{"charge": "+2", "starting_structures": "28, of which 3 went to another place or bonding", "film's_change": {"furthest_move": "Ga by 1.37 Å", "move_over_0.5_Å": "5 Ga", "bonds_broken": "6 Ga–O", "bonds_made": "5 Ga–O"}, "atoms_within_3.5_Å_xyz": "In -1.91 -1.10 0.10; In 0.61 -1.02 -1.97; O -1.47 -0.53 -1.91; O -0.80 -1.64 1.83; O -0.39 -2.60 -0.73; O 2.45 -0.91 -1.02; Ga 1.23 2.29 1.05; O -0.55 2.73 0.90; O 1.47 1.10 2.39; O 1.19 1.01 -2.62; O 2.25 2.13 -0.40; Ga 0.30 -3.07 1.29; O -3.26 0.38 1.02", "formation_energy_eV": {"r²SCAN": 4.66, "HSE06": 4.9, "DD-PBE0": 5.83, "HISS": 6.01, "HSE06, relaxed": 4.96}, "of_which_the_images'_correction_in_r²SCAN_eV": 0.3, "a_lower_form_one_hop_away": {"hop": "the vacancy moves", "barrier_in_r²SCAN_eV": 0.83, "formation_energy_eV": {"r²SCAN": 3.67, "HSE06": 3.89, "DD-PBE0": 4.8, "HISS": 4.88, "HSE06, relaxed": 3.94}}}, {"charge": "+1", "starting_structures": "3, of which 1 gave electrons to the conduction band", "trapped_electrons": {"of_the_highest_filled_level": "Ga with 3 O has 27% (and gains 0.46 e), In with 5 O has 13% (and gains 0.24 e)", "closest_of_those_metals": "Ga–In at 3.32 Å, against 3.49 in the perfect film"}, "film's_change": {"furthest_move": "In by 0.25 Å"}, "trapped_electrons'_Kohn–Sham_level_eV": {"r²SCAN": -1.34, "HSE06": -1.93, "DD-PBE0": -2.86, "HISS": -2.51, "HSE06, relaxed": -1.94}, "formation_energy_eV": {"r²SCAN": 4.39, "HSE06": 4.55, "DD-PBE0": 5.1, "HISS": 5.51, "HSE06, relaxed": 4.56}, "of_which_the_images'_correction_in_r²SCAN_eV": 0.13}, {"charge": "0", "starting_structures": "28", "trapped_electrons": {"of_the_highest_filled_level": "Ga with 3 O has 22% (and gains 0.65 e), In with 5 O has 17% (and gains 0.52 e)", "closest_of_those_metals": "Ga–In at 2.79 Å, against 3.49 in the perfect film"}, "film's_change": {"furthest_move": "Ga by 0.36 Å"}, "atoms_within_3.5_Å_xyz": "Ga 0.43 1.15 0.80; In -1.61 -0.66 0.22; In 0.58 -1.17 -1.95; O -1.42 -0.58 -2.03; O 2.05 1.84 -0.15; O -0.87 -1.78 1.97; O -0.34 -2.70 -0.71; O 2.44 -0.99 -1.07; O 1.31 0.91 2.42; O -0.67 2.64 1.02; O 1.34 1.05 -2.56; Ga 3.07 0.74 -1.25; Ga 0.23 -3.13 1.32", "trapped_electrons'_Kohn–Sham_level_eV": {"r²SCAN": -1.29, "HSE06": -1.94, "DD-PBE0": -2.86, "HISS": -2.49, "HSE06, relaxed": -2.1}, "formation_energy_eV": {"r²SCAN": 3.49, "HSE06": 3.31, "DD-PBE0": 3.41, "HISS": 3.83, "HSE06, relaxed": 3.3}, "a_lower_form_one_hop_away": {"hop": "the vacancy moves", "barrier_in_r²SCAN_eV": 2.12, "formation_energy_eV": {"r²SCAN": 3.41, "HSE06": 3.18, "DD-PBE0": 3.23, "HISS": 3.51, "HSE06, relaxed": 3.17}}}], "level_(+2/0)_from_the_conduction_edge_eV": {"r²SCAN": -0.59, "HSE06": -0.79, "DD-PBE0": -1.21, "HISS": -1.09, "HSE06, relaxed": -0.83}, "that_level_with_the_lower_forms_one_hop_away_eV": {"r²SCAN": -0.13, "HSE06": -0.35, "DD-PBE0": -0.79, "HISS": -0.68, "HSE06, relaxed": -0.38}, "stable_charge_at_the_conduction_edge,_before_any_hop": {"r²SCAN": "0", "HSE06": "0", "DD-PBE0": "0", "HISS": "0", "HSE06, relaxed": "0"}, "those_methods_agree_on_it": true, "levels_with_every_charge_at_the_chosen_site_eV": {"(+2/+1)": {"r²SCAN": -0.27, "HSE06": -0.35, "DD-PBE0": -0.73, "HISS": -0.49, "HSE06, relaxed": -0.39}, "(+1/0)": {"r²SCAN": -0.9, "HSE06": -1.24, "DD-PBE0": -1.7, "HISS": -1.68, "HSE06, relaxed": -1.26}}, "correlation_energy_U_there,_the_second_electron's_level_less_the_first's_eV": {"r²SCAN": -0.63, "HSE06": -0.9, "DD-PBE0": -0.97, "HISS": -1.19, "HSE06, relaxed": -0.87}, "notes": ["At charge +2, the film doesn't go back once the defect is undone, but in r²SCAN stays 0.61 eV over where it began."], "note_on_the_runs": "A run of rough relaxations has up to four, with the time of all and the steps of the longest.", "run_times": ["rough r²SCAN relaxations of a search, in our DFT code, 18 runs (179 to 180 atoms): 57 to 463 s each on 8 vCPUs (AMD EPYC).", "relaxations with a learned potential, and not DFT, 2 runs (179 atoms): 6 s each on one shared H100.", "rough r²SCAN relaxations of a search, in our DFT code, 10 runs (179 to 180 atoms): 163 to 1,328 s each on 4 vCPUs (AMD EPYC, Intel Xeon).", "r²SCAN relaxation and single point, in our DFT code, 5 runs (179 to 180 atoms): 229 to 655 s each on 8 vCPUs (AMD EPYC, Intel Xeon).", "single points in HSE06, DD-PBE0, HISS, with the search for lower states, in our DFT code, 3 runs (179 atoms): 42 to 160 s each on one H100.", "HSE06 relaxation and single point, in our DFT code, 3 runs (179 atoms): 24 to 69 s each on one H100.", "the molecule O₂ in each method, in our DFT code (2 atoms): 44 s on one H200.", "r²SCAN force constants by finite differences, in our DFT code (180 atoms): 197 s on 8 vCPUs (AMD EPYC).", "single points in HSE06, DD-PBE0, HISS, with the search for lower states, in our DFT code (180 atoms): 38 s on one H200.", "HSE06 relaxation and single point, in our DFT code (180 atoms): 19 s on one H200.", "single points in r²SCAN, HSE06, DD-PBE0, HISS, with the search for lower states, in our DFT code (180 atoms): 131 s on one H200.", "single points in HSE06, with the search for lower states, in our DFT code (180 atoms): 2,797 s on 32 vCPUs (Intel Xeon)."]}